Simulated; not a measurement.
{"formula": "K3Tl3CdF8", "space_group": "R-3m", "property": "spin–orbit splittings at the band edges", "method": {"name": "r²SCAN with spin–orbit coupling", "program": "dft", "known_error": "In our tests on 11 semiconductors with no atom heavier than tellurium, r²SCAN's split-off energies were typically 5% under the measured ones (in Carrier and Wei, arXiv:cond-mat/0403409), while its gaps are usually too narrow, and its spin splittings have had only one test against measurement (Sakano et al., arXiv:1205.3005)."}, "notes": ["The bands, and so the gap, were made self-consistent with spin–orbit coupling, with no atom moved.", "The crystal has an inversion, which with time reversal keeps every level twofold, so no band's spins are split.", "Coordinates of k are in the reciprocal axes of the conventional cell.", "The remaining notes are on the crystal's structure and ground state.", "Without spin–orbit coupling, the gap in r²SCAN of a halide of Tl or Pb is typically about 10% too narrow.", "With spin–orbit coupling a gap in r²SCAN is usually too narrow, so it needn't be nearer the real one than the gap without."], "values": {"r²SCAN_gap_without_the_coupling_eV": 4.12, "r²SCAN_gap_with_the_coupling_eV": 3.92, "valence_top_at": "zone-boundary point k = (0, 0, 1.5)", "conduction_bottom_at": "zone-boundary point k = (0, 0, 1.5)", "valence_spin_splitting_meV": 0, "valence_spin_splitting_coefficient_α_eV_Å": 0, "conduction_spin_splitting_meV": 0, "conduction_spin_splitting_coefficient_α_eV_Å": 0}, "structure": {"cell": {"a": 7.546, "c": 18.98}, "sites": [["K", "9d", 0.5, 0, 0.5], ["Tl", "9e", 0.5, 0, 0], ["Cd", "3b", 0, 0, 0.5], ["F", "6c", 0, 0, 0.2439], ["F", "18h", 0.1423, 0.8577, 0.567]], "relaxed_in": "r²SCAN", "starting_structure": "a calculated one from the Alexandria database"}, "ground_state": {"method": "r²SCAN", "program": "dft", "energy_above_hull_meV_per_atom": 32, "magnetic_order": "none"}, "notes_on_the_results": {"notes": ["Without the coupling, neither edge is a threefold level that lies clear of the other bands, so no split-off energy is given."]}, "run_times": {"this_property": ["r²SCAN+SOC single point with band energies (15 atoms, 3×3×3 k-mesh, with a search for the band edges over many further k-points): 7 s on 16 vCPUs (Intel Xeon)."]}}